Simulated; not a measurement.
{"formula": "CaYbInSe4", "space_group": "Pnma", "property": "Bader charges", "method": {"name": "r²SCAN+rVV10, with Bader's analysis of the density", "program": "our DFT code", "known_error": "In our tests on over 100 crystals, our DFT code's and VASP's mean charges of an element differed by 0.01 e in the median, and by about 0.3 e at most, in perchlorates, where our DFT code's match a calculation with all the electrons."}, "notes": ["A Bader charge is not an oxidation state: in a salt it's usually smaller, and in an alloy it also counts how the atoms share the space.", "Our own script averages the atoms' charges, and gives any maximum of the density on a bond between two like atoms of a non-metal or metalloid to those atoms.", "The values leave out spin–orbit coupling.", "The remaining notes are on the crystal's structure and ground state.", "r²SCAN binds trivalent Yb too weakly, by about 0.6 eV for each Yb atom beyond its usual error, and divalent YbCl₂ by 0.4, in our tests against measurement. It also puts Yb's filled 4f levels too high, which narrows the gap of a compound of divalent Yb or closes it.", "The ground state's band edges weren't searched for again with spin–orbit coupling, so its gap with that may be too wide. The ground state's two gaps alone don't show whether spin–orbit coupling has inverted the bands.", "Beside the open 4f shell of trivalent Ce, Eu or Yb, the gap in r²SCAN+rVV10 usually opens at the 4f levels, and was 4 to 8 times too narrow in our tests on five oxides.", "r²SCAN+rVV10 can choose the wrong magnetic order, or give one to a crystal that really has none."], "values": {"mean_charges_e": {"Ca": 1.52, "Yb": 1.79, "In": 1.14, "Se": -1.11}, "mean_basin_volumes_Å3": {"Ca": 14.1, "Yb": 15.4, "In": 21.1, "Se": 37.8}}, "structure": {"cell": {"a": 14.218, "b": 8.276, "c": 6.855}, "sites": [["Ca", "4c", 0.2325, 0.25, 0.4937], ["Yb", "4a", 0, 0, 0], ["In", "4c", 0.4091, 0.25, 0.9091], ["Se", "4c", 0.0742, 0.25, 0.7621], ["Se", "4c", 0.413, 0.25, 0.2805], ["Se", "8d", 0.1656, 0.5056, 0.232]], "relaxed_in": "r²SCAN+rVV10", "starting_structure": "a calculated one from the Materials Project"}, "ground_state": {"method": "r²SCAN+rVV10", "program": "our DFT code", "energy_above_hull_meV_per_atom": 43, "magnetic_order": "antiferromagnetic"}, "run_times": {"this_property": ["Our DFT code, r²SCAN+rVV10 single point with Bader charges (56 atoms, 60 k-points, spin-polarised): 46 min on 16 vCPUs (AMD EPYC)."]}}